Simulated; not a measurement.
{"formula": "La(SH)2Br", "space_group": "P2_1/m", "property": "refractive index and optical absorption", "method": {"name": "r²SCAN by independent particles, moved to HSE06's gap, without excitons, local fields, phonons or spin–orbit coupling", "program": "dft", "known_error": "In our tests on 54 crystals with direct gaps over 1.2 eV, it missed the refractive index measured below the gap by 3% on average, while Abbe numbers were about a quarter too high, and absorption near the edge was often only half the measured."}, "notes": ["r²SCAN misplaces the f levels of La, so the transitions from or to them are unreliable.", "The onsets share the error of HSE06's gap. In our tests on 150 semiconductors to which it gave 1 to 4 eV, HSE06 missed the measured gap by 0.3 eV on average, and was up to about 1 eV too narrow in ionic ones.", "The remaining notes are on the crystal's structure and ground state.", "The gap in r²SCAN is typically 20 to 30% too narrow, by our tests."], "values": {"refractive_index_at_long_wavelengths": 2.08, "electronic_permittivity": 4.33, "refractive_index_at_589_nm": 2.15, "refractive_index_at_589_nm_by_polarisation": {"at 9° from c": 2.14, "nearly perpendicular to the bc plane": 2.14, "along b": 2.17}, "birefringence_at_long_wavelengths": 0.024, "birefringence_at_589_nm": 0.032, "abbe_number": 22, "onset_of_direct_absorption_at_1_per_μm_eV": 4.08, "onset_above_band_gap_eV": 0.4, "onset_of_direct_absorption_at_10_per_μm_eV": 4.3, "direct_absorption_at_589_nm_per_μm": 0, "efficiency_of_an_ideal_solar_cell_0.5_μm_thick_by_direct_absorption_percent": 0.0}, "structure": {"cell": {"a": 7.821, "b": 4.517, "c": 7.996, "beta": 118.52}, "sites": [["La", "2e", 0.1668, 0.25, 0.3322], ["H", "2e", 0.2611, 0.25, 0.8428], ["H", "2e", 0.6192, 0.25, 0.259], ["S", "2e", 0.0959, 0.25, 0.6761], ["S", "2e", 0.5934, 0.25, 0.4131], ["Br", "2e", 0.7873, 0.25, 0.9225]], "relaxed_in": "r²SCAN", "starting_structure": "a calculated one, made by putting other elements into a structure from the Materials Project or the Crystallography Open Database and relaxing it with the learned potential PET-OMat"}, "ground_state": {"method": "r²SCAN", "program": "dft", "energy_above_hull_meV_per_atom": 0, "magnetic_order": "none"}, "notes_on_the_results": {"notes": ["Every transition is moved up by 0.70 eV, which makes the least direct gap 3.68 eV, as in HSE06. That is also its band gap.", "The transition across r²SCAN's least direct gap, at Γ, is forbidden or nearly so: its Kane energy 2|p|²/m is under 0.01 eV. The first transition at that point whose mean Kane energy is 1 eV or more lies 1.83 eV higher.", "Direct absorption that is under 1 per μm, but can still matter in a thick piece, begins at the least direct gap of 3.68 eV.", "The polarisations' onsets lie close together: their spread, from where one reaches 1 per μm to where all do, is 0.04 eV.", "Up to 11 eV, the mean ε₂, smoothed by 0.1 eV, has peaks of 1.5 at 4.5 eV and 7.6 at 6.9 eV."]}, "run_times": {"this_property": ["HSE06 single point with band energies (12 atoms, 45 k-points, bands at 8 k-points): 15 s on 16 vCPUs (AMD EPYC).", "r²SCAN single point with independent-particle optics (12 atoms, 64 k-points, 104 bands, k·p interpolation between the k-points): 71 s on 4 vCPUs (AMD EPYC).", "r²SCAN single point with independent-particle optics (12 atoms, 64 k-points, 1 k-point for the optics, 47 empty bands): 21 s on 4 vCPUs (AMD EPYC).", "Together these used 10 vCPU-minutes."]}}